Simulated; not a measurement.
{"formula": "Cs2TlIBr2", "space_group": "I4/mmm", "property": "refractive index and optical absorption", "method": {"name": "r²SCAN+rVV10 by independent particles, moved to HSE06's gap, without excitons, local fields, phonons or spin–orbit coupling", "program": "dft", "known_error": "In our tests on 54 crystals with direct gaps over 1.2 eV, it missed the refractive index measured below the gap by 3% on average, while Abbe numbers were about a quarter too high, and absorption near the edge was often only half the measured."}, "notes": ["If p, d or f levels of Tl and I form a band edge, spin–orbit coupling mixes them, which can shrink the spread between polarisations.", "The onsets share the error of HSE06's gap. In our tests on ten halides of Tl or Pb, HSE06 without spin–orbit coupling missed the measured gap by 0.3 eV on average, either way.", "In our tests on five halides of Tl or Pb, HSE06's gap with the coupling was 0.4 to 1.0 eV narrower than the measured one.", "Coordinates of k are in the reciprocal axes of the conventional cell.", "The remaining notes are on the crystal's structure and ground state.", "Without spin–orbit coupling, the gap in r²SCAN+rVV10 of a halide of Tl or Pb is typically about 10% too narrow.", "With spin–orbit coupling a gap in r²SCAN+rVV10 is usually too narrow, so it needn't be nearer the real one than the gap without."], "caution": "Some of these results are doubtful; see the notes after them.", "structure": {"cell": {"a": 5.027, "c": 21.482}, "sites": [["Cs", "4e", 0, 0, 0.3283], ["Tl", "2a", 0, 0, 0], ["I", "2b", 0, 0, 0.5], ["Br", "4e", 0, 0, 0.1583]], "relaxed_in": "r²SCAN+rVV10", "starting_structure": "a calculated one, made by putting other elements into a structure from the Materials Project or the Crystallography Open Database and relaxing it with the learned potential PET-OMat"}, "values": {"refractive_index_at_long_wavelengths": 1.87, "electronic_permittivity": 3.49, "refractive_index_at_589_nm": 1.94, "refractive_index_at_589_nm_by_polarisation": {"across c": 1.97, "along c": 1.87}, "birefringence_at_long_wavelengths": 0.07, "birefringence_at_589_nm": 0.102, "abbe_number": 16, "onset_of_direct_absorption_at_1_per_μm_eV": 3.53, "onset_above_band_gap_eV": 0.0, "onset_of_direct_absorption_at_10_per_μm_eV": 4.22, "direct_absorption_at_589_nm_per_μm": 0, "efficiency_of_an_ideal_solar_cell_0.5_μm_thick_by_direct_absorption_percent": 1.1}, "ground_state": {"method": "r²SCAN+rVV10", "program": "dft", "energy_above_hull_meV_per_atom": 51, "magnetic_order": "none"}, "notes_on_the_results": {"notes": ["Every transition is moved up by 0.38 eV, which makes the least direct gap 3.53 eV, as in HSE06. That is also its band gap.", "The transition across r²SCAN+rVV10's least direct gap, at the zone-boundary point k = (0.5, 0, 0.5), is allowed: its Kane energy 2|p|²/m is 2.11 eV, as a mean over polarisations (3.2 across c and 0.00 along c).", "Some polarisation reaches 1 per μm at 3.53 eV, and at 4.47 eV all of them do, a spread of 0.95 eV. By axis, it is first reached at 3.53 eV across c and 4.47 eV along c.", "Up to 11 eV, the mean ε₂, smoothed by 0.1 eV, has peaks of 4.5 at 4.6 eV, 5.4 at 6.0 eV and 4.4 at 8.6 eV.", "Spin–orbit coupling, which is left out, narrows the least direct gap by 0.44 eV, and may move the onsets by as much. A solar cell's efficiency could be far from this one."]}, "run_times": {"this_property": ["HSE06 single point with band energies (6 atoms, 25 k-points, bands at 1 k-point): 11 s on 16 vCPUs (Intel Xeon).", "r²SCAN+rVV10 single point with independent-particle optics (6 atoms, 64 k-points, 76 bands, k·p interpolation between the k-points): 37 s on 4 vCPUs (Intel Xeon).", "r²SCAN+rVV10 single point with independent-particle optics (6 atoms, 64 k-points, 1 k-point for the optics, 18 empty bands): 29 s on 4 vCPUs (Intel Xeon).", "Together these used 7.3 vCPU-minutes."]}}